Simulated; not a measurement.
{"series": "Binding of L, with a charge of 0, to give Cu(II) with 1 × L, at a net charge of +2", "what_changes": "the ligand L", "about": "These values are gathered from the members' own records, and the series may have further members that aren't given here. A pair of members is compared in the methods that have both. The methods disagree on it if two put it in opposite orders, each by more than any stated margin, and it's otherwise too close to tell if one is within that margin. Signs are counted likewise. A percentage is null where the mean size is within the margin. Agreement between methods doesn't show that they're right.", "quantities": [{"quantity": "log₁₀ K of binding, with 12 outer waters", "methods_and_checks": ["Single points in def2-TZVPD and SMD water, with any CCSD(T) in a local approximation (DLPNO) and near its basis limit, on B3LYP-D4's structures and vibrations of the lowest forms that a learned potential proposed, at 25 °C. Any CCSD(T) has ωB97M-V's outer waters. All methods share their arrangements, which scatter by about 6 kJ/mol a solute, so small differences between members may be chance. Against 553 binding constants that were measured, or follow from measured constants, ωB97M-V's values with 12 outer waters were 2.5 powers of ten off on average (50% of their mean size), with a mean error of +1.8. The other methods' average misses were: PBE0-D3(BJ) 3.3, r²SCAN-D4 2.9, CCSD(T) 2.5 (on 131). Between like-charged cases that differ only in the ion or the ligand, the 2741 changes were off by 67% of their measured mean size, and 92% of the 1754 of a power of ten or more had the right sign. Within one oxidation state, the 2708 changes were off by 67% of their measured mean size, and 92% of the 1736 of a power of ten or more had the right sign. The check of ωB97M-V, whose marks were 2 powers of ten, 50% and 85%, was missed."]}, {"quantity": "log₁₀ K of binding, with no outer waters", "methods_and_checks": ["Single points in def2-TZVPD and SMD water, with any CCSD(T) in a local approximation (DLPNO) and near its basis limit, on B3LYP-D4's structures and vibrations of the lowest forms that a learned potential proposed, at 25 °C. Each species' form was chosen by ωB97M-V, allowing for outer waters, and so needn't be its lowest without them, or in another method. Against 553 binding constants that were measured, or follow from measured constants, ωB97M-V's values with no outer waters were 9.3 powers of ten off on average (185% of their mean size), with a mean error of +9.3. The other methods' average misses were: PBE0-D3(BJ) 10.0, r²SCAN-D4 10.1, LC-ωPBE-D3(BJ) 10.4, CCSD(T) 9.1 (on 188). Between like-charged cases that differ only in the ion or the ligand, the 2741 changes were off by 121% of their measured mean size, and 93% of the 1754 of a power of ten or more had the right sign. Within one oxidation state, the 2708 changes were off by 120% of their measured mean size, and 93% of the 1736 of a power of ten or more had the right sign. The check of ωB97M-V, whose marks were 2 powers of ten, 50% and 85%, was missed."], "members": [{"member": "1,2,3-triazole, as C₂H₃N₃", "note": "[Cu(H₂O)₆]²⁺ + C₂H₃N₃ ⇌ [Cu(C₂H₃N₃)(H₂O)₅]²⁺ + H₂O.", "ωB97M-V": 3.5, "PBE0-D3(BJ)": 4.3, "r²SCAN-D4": 4.3, "LC-ωPBE-D3(BJ)": 5.0}, {"member": "1,2,4-triazole, as C₂H₃N₃", "note": "[Cu(H₂O)₆]²⁺ + C₂H₃N₃ ⇌ [Cu(C₂H₃N₃)(H₂O)₅]²⁺ + H₂O.", "ωB97M-V": 3.5, "PBE0-D3(BJ)": 4.2, "r²SCAN-D4": 4.2, "LC-ωPBE-D3(BJ)": 5.1}, {"member": "1,3-diaminopropane, as C₃H₁₀N₂", "note": "[Cu(H₂O)₆]²⁺ + C₃H₁₀N₂ ⇌ [Cu(C₃H₁₀N₂)(H₂O)₃]²⁺ + 3 H₂O. Its record lists a doubt.", "ωB97M-V": 18.1, "PBE0-D3(BJ)": 20.3, "r²SCAN-D4": 20.2, "LC-ωPBE-D3(BJ)": 22.7}, {"member": "2,2′-bipyridine, as C₁₀H₈N₂", "note": "[Cu(H₂O)₆]²⁺ + C₁₀H₈N₂ ⇌ [Cu(C₁₀H₈N₂)(H₂O)₄]²⁺ + 2 H₂O.", "ωB97M-V": 15.4, "PBE0-D3(BJ)": 17.6, "r²SCAN-D4": 17.8, "LC-ωPBE-D3(BJ)": 19.2}, {"member": "3-amino-1,2,4-triazole, as C₂H₄N₄", "note": "[Cu(H₂O)₆]²⁺ + C₂H₄N₄ ⇌ [Cu(C₂H₄N₄)(H₂O)₅]²⁺ + H₂O.", "ωB97M-V": 5.2, "PBE0-D3(BJ)": 6.2, "r²SCAN-D4": 5.8, "LC-ωPBE-D3(BJ)": 7.0}, {"member": "acetonitrile, as C₂H₃N", "note": "[Cu(H₂O)₆]²⁺ + C₂H₃N ⇌ [Cu(C₂H₃N)(H₂O)₅]²⁺ + H₂O.", "ωB97M-V": 0.1, "PBE0-D3(BJ)": 0.8, "r²SCAN-D4": 0.6, "LC-ωPBE-D3(BJ)": 1.3}, {"member": "ammonia, as NH₃", "note": "[Cu(H₂O)₆]²⁺ + NH₃ ⇌ [Cu(NH₃)(H₂O)₄]²⁺ + 2 H₂O.", "ωB97M-V": 7.4, "PBE0-D3(BJ)": 8.6, "r²SCAN-D4": 8.1, "LC-ωPBE-D3(BJ)": 9.8}, {"member": "benzimidazole, as C₇H₆N₂", "note": "[Cu(H₂O)₆]²⁺ + C₇H₆N₂ ⇌ [Cu(C₇H₆N₂)(H₂O)₅]²⁺ + H₂O.", "ωB97M-V": 4.9, "PBE0-D3(BJ)": 5.5, "r²SCAN-D4": 5.4, "LC-ωPBE-D3(BJ)": 6.7}, {"member": "benzotriazole, as C₆H₅N₃", "note": "[Cu(H₂O)₆]²⁺ + C₆H₅N₃ ⇌ [Cu(C₆H₅N₃)(H₂O)₅]²⁺ + H₂O. Its record lists a doubt.", "ωB97M-V": 2.6, "PBE0-D3(BJ)": 3.3, "r²SCAN-D4": 3.4, "LC-ωPBE-D3(BJ)": 4.2}, {"member": "diethylenetriamine, as C₄H₁₃N₃", "note": "[Cu(H₂O)₆]²⁺ + C₄H₁₃N₃ ⇌ [Cu(C₄H₁₃N₃)(H₂O)₂]²⁺ + 4 H₂O.", "ωB97M-V": 28.8, "PBE0-D3(BJ)": 31.7, "r²SCAN-D4": 31.1, "LC-ωPBE-D3(BJ)": 35.4}, {"member": "ethanolamine, as C₂H₇NO", "note": "[Cu(H₂O)₆]²⁺ + C₂H₇NO ⇌ [Cu(C₂H₇NO)(H₂O)₄]²⁺ + 2 H₂O.", "ωB97M-V": 10.4, "PBE0-D3(BJ)": 11.0, "r²SCAN-D4": 11.2, "LC-ωPBE-D3(BJ)": 12.5}, {"member": "ethylene glycol, as C₂H₆O₂", "note": "[Cu(H₂O)₆]²⁺ + C₂H₆O₂ ⇌ [Cu(C₂H₆O₂)(H₂O)₅]²⁺ + H₂O. Its record lists a doubt.", "ωB97M-V": 0.2, "PBE0-D3(BJ)": 0.5, "r²SCAN-D4": 0.8, "LC-ωPBE-D3(BJ)": 0.3}, {"member": "ethylenediamine, as C₂H₈N₂", "note": "[Cu(H₂O)₆]²⁺ + C₂H₈N₂ ⇌ [Cu(C₂H₈N₂)(H₂O)₃]²⁺ + 3 H₂O. Its record lists a doubt.", "ωB97M-V": 18.2, "PBE0-D3(BJ)": 20.2, "r²SCAN-D4": 19.8, "LC-ωPBE-D3(BJ)": 22.7}, {"member": "hydrazine, as N₂H₄", "note": "[Cu(H₂O)₆]²⁺ + N₂H₄ ⇌ [Cu(N₂H₄)(H₂O)₅]²⁺ + H₂O.", "ωB97M-V": 8.0, "PBE0-D3(BJ)": 9.4, "r²SCAN-D4": 10.2, "LC-ωPBE-D3(BJ)": 9.6}, {"member": "hydroxylamine, as NH₂OH", "note": "[Cu(H₂O)₆]²⁺ + NH₂OH ⇌ [Cu(NH₂OH)(H₂O)₅]²⁺ + H₂O.", "ωB97M-V": 4.9, "PBE0-D3(BJ)": 6.2, "r²SCAN-D4": 6.8, "LC-ωPBE-D3(BJ)": 6.5}, {"member": "imidazole, as C₃H₄N₂", "note": "[Cu(H₂O)₆]²⁺ + C₃H₄N₂ ⇌ [Cu(C₃H₄N₂)(H₂O)₄]²⁺ + 2 H₂O.", "ωB97M-V": 5.6, "PBE0-D3(BJ)": 6.9, "r²SCAN-D4": 6.1, "LC-ωPBE-D3(BJ)": 8.5}, {"member": "methylamine, as CH₅N", "note": "[Cu(H₂O)₆]²⁺ + CH₅N ⇌ [Cu(CH₅N)(H₂O)₅]²⁺ + H₂O.", "ωB97M-V": 7.3, "PBE0-D3(BJ)": 8.1, "r²SCAN-D4": 8.7, "LC-ωPBE-D3(BJ)": 8.9}, {"member": "pyrazole, as C₃H₄N₂", "note": "[Cu(H₂O)₆]²⁺ + C₃H₄N₂ ⇌ [Cu(C₃H₄N₂)(H₂O)₅]²⁺ + H₂O.", "ωB97M-V": 4.2, "PBE0-D3(BJ)": 4.9, "r²SCAN-D4": 4.7, "LC-ωPBE-D3(BJ)": 5.8}, {"member": "pyridine, as C₅H₅N", "note": "[Cu(H₂O)₆]²⁺ + C₅H₅N ⇌ [Cu(C₅H₅N)(H₂O)₄]²⁺ + 2 H₂O.", "ωB97M-V": 4.3, "PBE0-D3(BJ)": 5.7, "r²SCAN-D4": 5.5, "LC-ωPBE-D3(BJ)": 7.2}, {"member": "thiazole, as C₃H₃NS", "note": "[Cu(H₂O)₆]²⁺ + C₃H₃NS ⇌ [Cu(C₃H₃NS)(H₂O)₅]²⁺ + H₂O.", "ωB97M-V": 2.8, "PBE0-D3(BJ)": 3.3, "r²SCAN-D4": 3.0, "LC-ωPBE-D3(BJ)": 4.5}, {"member": "thiourea, as CH₄N₂S", "note": "[Cu(H₂O)₆]²⁺ + CH₄N₂S ⇌ [Cu(CH₄N₂S)(H₂O)₅]²⁺ + H₂O. Its record lists a doubt.", "ωB97M-V": 2.6, "PBE0-D3(BJ)": 4.3, "r²SCAN-D4": 5.1, "LC-ωPBE-D3(BJ)": 5.0}, {"member": "triethanolamine, as C₆H₁₅NO₃", "note": "[Cu(H₂O)₆]²⁺ + C₆H₁₅NO₃ ⇌ [Cu(C₆H₁₅NO₃)(H₂O)]²⁺ + 5 H₂O. Its record lists a doubt.", "ωB97M-V": 14.2, "PBE0-D3(BJ)": 15.2, "r²SCAN-D4": 15.0, "LC-ωPBE-D3(BJ)": 18.8}, {"member": "triethylenetetramine, as C₆H₁₈N₄", "note": "[Cu(H₂O)₆]²⁺ + C₆H₁₈N₄ ⇌ [Cu(C₆H₁₈N₄)(H₂O)]²⁺ + 5 H₂O.", "ωB97M-V": 36.9, "PBE0-D3(BJ)": 40.3, "r²SCAN-D4": 39.4, "LC-ωPBE-D3(BJ)": 45.2}, {"member": "urea, as CH₄N₂O", "note": "[Cu(H₂O)₆]²⁺ + CH₄N₂O ⇌ [Cu(CH₄N₂O)(H₂O)₅]²⁺ + H₂O.", "ωB97M-V": 2.5, "PBE0-D3(BJ)": 2.8, "r²SCAN-D4": 3.1, "LC-ωPBE-D3(BJ)": 2.8}], "agreement": {"margin": 0.5, "all methods": {"on_each_member's_sign": {"agree": 22, "disagree": 0, "too_close_to_tell": 2}, "on_each_pair's_order": {"agree": 246, "disagree": 5, "too_close_to_tell": 25}}, "PBE0-D3(BJ) against ωB97M-V": {"on_each_member's_sign": {"agree": 22, "disagree": 0, "too_close_to_tell": 2}, "on_each_pair's_order": {"agree": 256, "disagree": 0, "too_close_to_tell": 20}, "mean_difference": 1.24, "mean_absolute_difference_as_percent_of_the_mean_size": 14.0, "mean_absolute_difference_in_changes_between_members_as_percent_of_their_mean_size": 9.6}, "r²SCAN-D4 against ωB97M-V": {"on_each_member's_sign": {"agree": 22, "disagree": 0, "too_close_to_tell": 2}, "on_each_pair's_order": {"agree": 251, "disagree": 3, "too_close_to_tell": 22}, "mean_difference": 1.2, "mean_absolute_difference_as_percent_of_the_mean_size": 13.6, "mean_absolute_difference_in_changes_between_members_as_percent_of_their_mean_size": 9.5}, "LC-ωPBE-D3(BJ) against ωB97M-V": {"on_each_member's_sign": {"agree": 22, "disagree": 0, "too_close_to_tell": 2}, "on_each_pair's_order": {"agree": 252, "disagree": 1, "too_close_to_tell": 23}, "mean_difference": 2.63, "mean_absolute_difference_as_percent_of_the_mean_size": 29.8, "mean_absolute_difference_in_changes_between_members_as_percent_of_their_mean_size": 21.8}}}, {"quantity": "the product's shortest bond from the centre to that ligand, in Å", "methods_and_checks": ["B3LYP-D4 in C-PCM water, with no outer waters. Each species' form was chosen by ωB97M-V, allowing for outer waters, and so needn't be its lowest without them, or in another method."], "members": [{"member": "1,2,3-triazole, as C₂H₃N₃", "note": "In [Cu(C₂H₃N₃)(H₂O)₅]²⁺.", "B3LYP-D4": 1.985}, {"member": "1,2,4-triazole, as C₂H₃N₃", "note": "In [Cu(C₂H₃N₃)(H₂O)₅]²⁺.", "B3LYP-D4": 1.977}, {"member": "1,3-diaminopropane, as C₃H₁₀N₂", "note": "In [Cu(C₃H₁₀N₂)(H₂O)₃]²⁺.", "B3LYP-D4": 2.01}, {"member": "2,2′-bipyridine, as C₁₀H₈N₂", "note": "In [Cu(C₁₀H₈N₂)(H₂O)₄]²⁺.", "B3LYP-D4": 2.006}, {"member": "3-amino-1,2,4-triazole, as C₂H₄N₄", "note": "In [Cu(C₂H₄N₄)(H₂O)₅]²⁺.", "B3LYP-D4": 1.969}, {"member": "acetonitrile, as C₂H₃N", "note": "In [Cu(C₂H₃N)(H₂O)₅]²⁺.", "B3LYP-D4": 1.975}, {"member": "ammonia, as NH₃", "note": "In [Cu(NH₃)(H₂O)₄]²⁺.", "B3LYP-D4": 1.979}, {"member": "benzimidazole, as C₇H₆N₂", "note": "In [Cu(C₇H₆N₂)(H₂O)₅]²⁺.", "B3LYP-D4": 1.958}, {"member": "benzotriazole, as C₆H₅N₃", "note": "In [Cu(C₆H₅N₃)(H₂O)₅]²⁺.", "B3LYP-D4": 1.978}, {"member": "diethylenetriamine, as C₄H₁₃N₃", "note": "In [Cu(C₄H₁₃N₃)(H₂O)₂]²⁺.", "B3LYP-D4": 2.032}, {"member": "ethanolamine, as C₂H₇NO", "note": "In [Cu(C₂H₇NO)(H₂O)₄]²⁺.", "B3LYP-D4": 1.991}, {"member": "ethylene glycol, as C₂H₆O₂", "note": "In [Cu(C₂H₆O₂)(H₂O)₅]²⁺.", "B3LYP-D4": 2.354}, {"member": "ethylenediamine, as C₂H₈N₂", "note": "In [Cu(C₂H₈N₂)(H₂O)₃]²⁺.", "B3LYP-D4": 2.013}, {"member": "hydrazine, as N₂H₄", "note": "In [Cu(N₂H₄)(H₂O)₅]²⁺.", "B3LYP-D4": 2.013}, {"member": "hydroxylamine, as NH₂OH", "note": "In [Cu(NH₂OH)(H₂O)₅]²⁺.", "B3LYP-D4": 2.009}, {"member": "imidazole, as C₃H₄N₂", "note": "In [Cu(C₃H₄N₂)(H₂O)₄]²⁺.", "B3LYP-D4": 1.955}, {"member": "methylamine, as CH₅N", "note": "In [Cu(CH₅N)(H₂O)₅]²⁺.", "B3LYP-D4": 1.985}, {"member": "pyrazole, as C₃H₄N₂", "note": "In [Cu(C₃H₄N₂)(H₂O)₅]²⁺.", "B3LYP-D4": 1.966}, {"member": "pyridine, as C₅H₅N", "note": "In [Cu(C₅H₅N)(H₂O)₄]²⁺.", "B3LYP-D4": 1.977}, {"member": "thiazole, as C₃H₃NS", "note": "In [Cu(C₃H₃NS)(H₂O)₅]²⁺.", "B3LYP-D4": 1.982}, {"member": "thiourea, as CH₄N₂S", "note": "In [Cu(CH₄N₂S)(H₂O)₅]²⁺.", "B3LYP-D4": 2.339}, {"member": "triethanolamine, as C₆H₁₅NO₃", "note": "In [Cu(C₆H₁₅NO₃)(H₂O)]²⁺.", "B3LYP-D4": 2.023}, {"member": "triethylenetetramine, as C₆H₁₈N₄", "note": "In [Cu(C₆H₁₈N₄)(H₂O)]²⁺.", "B3LYP-D4": 2.041}, {"member": "urea, as CH₄N₂O", "note": "In [Cu(CH₄N₂O)(H₂O)₅]²⁺.", "B3LYP-D4": 1.952}]}]}